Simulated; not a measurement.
{"series": "HF splitting across the bonds of organosilicate glass (SiCOH) with two methyl groups to three Si", "what_changes": "the bond", "about": "These values are gathered from the members' own records, and the series may have further members that aren't given here. A pair of members is compared in the methods that have both. The methods disagree on it if two put it in opposite orders, each by more than any stated margin, and it's otherwise too close to tell if one is within that margin. Signs are counted likewise. A percentage is null where the mean size is within the margin. Agreement between methods doesn't show that they're right.", "quantities": [{"quantity": "the lowest top over the free gas, in eV", "methods_and_checks": ["Plane-wave PAW DFT in VASP 6.6.1, at Γ, in periodic amorphous cells with no surface, which a learned potential quenched or annealed and DFT relaxed. The learned potential PET-MAD searched the bonds, and r²SCAN+rVV10 repeated a few. The other methods are single points at its structures. A molecule H–Y splits across a bond M–X, to give M–Y and X–H. It reacts, with no second one to help it, and energies have no zero-point term. A top is a path's highest saddle, and its barrier counts from the lowest minimum found before it, inside the film. A lowest value is among the few bonds that DFT repeated, and a typical one is a mean over about three near the potential's median. Energies over the free gas include the strain of making room in a cell of fixed volume, which a surface would spare, and which can outweigh the bonds' own energies in a dense film or for a large molecule. At a metal, Y usually ends among several cations, of which M is only one and needn't be the nearest, so a film's different bonds can give much the same products. In a silicate X may have no second Si, so that the reaction there cuts no bridge between two Si. These reactions missed our thin check against measurements: the lowest energies of reaction were about 1.1 eV (530%) too low, the measured ones lay between our lowest and typical ones, and one of three orders was wrong. In small molecules all four functionals put such tops about 0.2 eV (15%) under CCSD(T)'s, so their agreement doesn't bound the error. A typical value is also unsure by about 0.2 eV (11 to 27%), from the choice of bonds. In films with a metal, a harder search moved values by up to 0.4 eV (about half their size), and a large molecule's typical ones by far more."], "members": [{"member": "Si–CH₃", "r²SCAN+rVV10": 1.24, "r²SCAN": 1.4, "rev-vdW-DF2": 1.29, "PBE0-D3(BJ)": 1.45}, {"member": "Si–O", "r²SCAN+rVV10": 0.56, "r²SCAN": 0.69, "rev-vdW-DF2": 0.57, "PBE0-D3(BJ)": 0.69}], "agreement": {"margin": 0.1, "all methods": {"on_each_member's_sign": {"agree": 2, "disagree": 0}, "on_each_pair's_order": {"agree": 1, "disagree": 0}}, "r²SCAN against r²SCAN+rVV10": {"on_each_member's_sign": {"agree": 2, "disagree": 0}, "on_each_pair's_order": {"agree": 1, "disagree": 0}, "mean_difference": 0.145, "mean_absolute_difference_as_percent_of_the_mean_size": 16.1, "mean_absolute_difference_in_changes_between_members_as_percent_of_their_mean_size": 4.4}, "rev-vdW-DF2 against r²SCAN+rVV10": {"on_each_member's_sign": {"agree": 2, "disagree": 0}, "on_each_pair's_order": {"agree": 1, "disagree": 0}, "mean_difference": 0.03, "mean_absolute_difference_as_percent_of_the_mean_size": 3.3, "mean_absolute_difference_in_changes_between_members_as_percent_of_their_mean_size": 5.9}, "PBE0-D3(BJ) against r²SCAN+rVV10": {"on_each_member's_sign": {"agree": 2, "disagree": 0}, "on_each_pair's_order": {"agree": 1, "disagree": 0}, "mean_difference": 0.17, "mean_absolute_difference_as_percent_of_the_mean_size": 18.9, "mean_absolute_difference_in_changes_between_members_as_percent_of_their_mean_size": 11.8}}}, {"quantity": "the barrier at the bond with the lowest top, in eV", "methods_and_checks": ["Plane-wave PAW DFT in VASP 6.6.1, at Γ, in periodic amorphous cells with no surface, which a learned potential quenched or annealed and DFT relaxed. The learned potential PET-MAD searched the bonds, and r²SCAN+rVV10 repeated a few. The other methods are single points at its structures. A molecule H–Y splits across a bond M–X, to give M–Y and X–H. It reacts, with no second one to help it, and energies have no zero-point term. A top is a path's highest saddle, and its barrier counts from the lowest minimum found before it, inside the film. A lowest value is among the few bonds that DFT repeated, and a typical one is a mean over about three near the potential's median. Energies over the free gas include the strain of making room in a cell of fixed volume, which a surface would spare, and which can outweigh the bonds' own energies in a dense film or for a large molecule. At a metal, Y usually ends among several cations, of which M is only one and needn't be the nearest, so a film's different bonds can give much the same products. In a silicate X may have no second Si, so that the reaction there cuts no bridge between two Si. These reactions missed our thin check against measurements: the lowest energies of reaction were about 1.1 eV (530%) too low, the measured ones lay between our lowest and typical ones, and one of three orders was wrong. In small molecules all four functionals put such tops about 0.2 eV (15%) under CCSD(T)'s, so their agreement doesn't bound the error. A typical value is also unsure by about 0.2 eV (11 to 27%), from the choice of bonds. In films with a metal, a harder search moved values by up to 0.4 eV (about half their size), and a large molecule's typical ones by far more."], "members": [{"member": "Si–CH₃", "r²SCAN+rVV10": 1.71, "r²SCAN": 1.73, "rev-vdW-DF2": 1.67, "PBE0-D3(BJ)": 1.81}, {"member": "Si–O", "r²SCAN+rVV10": 1.0, "r²SCAN": 1.01, "rev-vdW-DF2": 0.92, "PBE0-D3(BJ)": 1.07}], "agreement": {"margin": 0.1, "all methods": {"on_each_member's_sign": {"agree": 2, "disagree": 0}, "on_each_pair's_order": {"agree": 1, "disagree": 0}}, "r²SCAN against r²SCAN+rVV10": {"on_each_member's_sign": {"agree": 2, "disagree": 0}, "on_each_pair's_order": {"agree": 1, "disagree": 0}, "mean_difference": 0.015, "mean_absolute_difference_as_percent_of_the_mean_size": 1.1, "mean_absolute_difference_in_changes_between_members_as_percent_of_their_mean_size": 1.4}, "rev-vdW-DF2 against r²SCAN+rVV10": {"on_each_member's_sign": {"agree": 2, "disagree": 0}, "on_each_pair's_order": {"agree": 1, "disagree": 0}, "mean_difference": -0.06, "mean_absolute_difference_as_percent_of_the_mean_size": 4.4, "mean_absolute_difference_in_changes_between_members_as_percent_of_their_mean_size": 5.6}, "PBE0-D3(BJ) against r²SCAN+rVV10": {"on_each_member's_sign": {"agree": 2, "disagree": 0}, "on_each_pair's_order": {"agree": 1, "disagree": 0}, "mean_difference": 0.085, "mean_absolute_difference_as_percent_of_the_mean_size": 6.3, "mean_absolute_difference_in_changes_between_members_as_percent_of_their_mean_size": 4.2}}}, {"quantity": "the lowest energy of reaction, in eV", "methods_and_checks": ["Plane-wave PAW DFT in VASP 6.6.1, at Γ, in periodic amorphous cells with no surface, which a learned potential quenched or annealed and DFT relaxed. The learned potential PET-MAD searched the bonds, and r²SCAN+rVV10 repeated a few. The other methods are single points at its structures. A molecule H–Y splits across a bond M–X, to give M–Y and X–H. It reacts, with no second one to help it, and energies have no zero-point term. A top is a path's highest saddle, and its barrier counts from the lowest minimum found before it, inside the film. A lowest value is among the few bonds that DFT repeated, and a typical one is a mean over about three near the potential's median. Energies over the free gas include the strain of making room in a cell of fixed volume, which a surface would spare, and which can outweigh the bonds' own energies in a dense film or for a large molecule. At a metal, Y usually ends among several cations, of which M is only one and needn't be the nearest, so a film's different bonds can give much the same products. In a silicate X may have no second Si, so that the reaction there cuts no bridge between two Si. These reactions missed our thin check against measurements: the lowest energies of reaction were about 1.1 eV (530%) too low, the measured ones lay between our lowest and typical ones, and one of three orders was wrong. In small molecules all four functionals put such tops about 0.2 eV (15%) under CCSD(T)'s, so their agreement doesn't bound the error. A typical value is also unsure by about 0.2 eV (11 to 27%), from the choice of bonds. In films with a metal, a harder search moved values by up to 0.4 eV (about half their size), and a large molecule's typical ones by far more."], "members": [{"member": "Si–CH₃", "r²SCAN+rVV10": -1.73, "r²SCAN": -1.86, "rev-vdW-DF2": -1.59, "PBE0-D3(BJ)": -1.57}, {"member": "Si–O", "r²SCAN+rVV10": -0.81, "r²SCAN": -0.7, "rev-vdW-DF2": -0.7, "PBE0-D3(BJ)": -0.68}], "agreement": {"margin": 0.1, "all methods": {"on_each_member's_sign": {"agree": 2, "disagree": 0}, "on_each_pair's_order": {"agree": 1, "disagree": 0}}, "r²SCAN against r²SCAN+rVV10": {"on_each_member's_sign": {"agree": 2, "disagree": 0}, "on_each_pair's_order": {"agree": 1, "disagree": 0}, "mean_difference": -0.01, "mean_absolute_difference_as_percent_of_the_mean_size": 9.4, "mean_absolute_difference_in_changes_between_members_as_percent_of_their_mean_size": 26.1}, "rev-vdW-DF2 against r²SCAN+rVV10": {"on_each_member's_sign": {"agree": 2, "disagree": 0}, "on_each_pair's_order": {"agree": 1, "disagree": 0}, "mean_difference": 0.125, "mean_absolute_difference_as_percent_of_the_mean_size": 9.8, "mean_absolute_difference_in_changes_between_members_as_percent_of_their_mean_size": 3.3}, "PBE0-D3(BJ) against r²SCAN+rVV10": {"on_each_member's_sign": {"agree": 2, "disagree": 0}, "on_each_pair's_order": {"agree": 1, "disagree": 0}, "mean_difference": 0.145, "mean_absolute_difference_as_percent_of_the_mean_size": 11.4, "mean_absolute_difference_in_changes_between_members_as_percent_of_their_mean_size": 3.3}}}, {"quantity": "a typical top over the free gas, in eV", "methods_and_checks": ["Plane-wave PAW DFT in VASP 6.6.1, at Γ, in periodic amorphous cells with no surface, which a learned potential quenched or annealed and DFT relaxed. The learned potential PET-MAD searched the bonds, and r²SCAN+rVV10 repeated a few. The other methods are single points at its structures. A molecule H–Y splits across a bond M–X, to give M–Y and X–H. It reacts, with no second one to help it, and energies have no zero-point term. A top is a path's highest saddle, and its barrier counts from the lowest minimum found before it, inside the film. A lowest value is among the few bonds that DFT repeated, and a typical one is a mean over about three near the potential's median. Energies over the free gas include the strain of making room in a cell of fixed volume, which a surface would spare, and which can outweigh the bonds' own energies in a dense film or for a large molecule. At a metal, Y usually ends among several cations, of which M is only one and needn't be the nearest, so a film's different bonds can give much the same products. In a silicate X may have no second Si, so that the reaction there cuts no bridge between two Si. These reactions missed our thin check against measurements: the lowest energies of reaction were about 1.1 eV (530%) too low, the measured ones lay between our lowest and typical ones, and one of three orders was wrong. In small molecules all four functionals put such tops about 0.2 eV (15%) under CCSD(T)'s, so their agreement doesn't bound the error. A typical value is also unsure by about 0.2 eV (11 to 27%), from the choice of bonds. In films with a metal, a harder search moved values by up to 0.4 eV (about half their size), and a large molecule's typical ones by far more."], "members": [{"member": "Si–CH₃", "note": "It's over 3 bonds.", "r²SCAN+rVV10": 1.38, "r²SCAN": 1.52, "rev-vdW-DF2": 1.43, "PBE0-D3(BJ)": 1.59}, {"member": "Si–O", "note": "It's over 3 bonds.", "r²SCAN+rVV10": 0.89, "r²SCAN": 1.03, "rev-vdW-DF2": 0.93, "PBE0-D3(BJ)": 1.07}], "agreement": {"margin": 0.1, "all methods": {"on_each_member's_sign": {"agree": 2, "disagree": 0}, "on_each_pair's_order": {"agree": 1, "disagree": 0}}, "r²SCAN against r²SCAN+rVV10": {"on_each_member's_sign": {"agree": 2, "disagree": 0}, "on_each_pair's_order": {"agree": 1, "disagree": 0}, "mean_difference": 0.14, "mean_absolute_difference_as_percent_of_the_mean_size": 12.3, "mean_absolute_difference_in_changes_between_members_as_percent_of_their_mean_size": 0.0}, "rev-vdW-DF2 against r²SCAN+rVV10": {"on_each_member's_sign": {"agree": 2, "disagree": 0}, "on_each_pair's_order": {"agree": 1, "disagree": 0}, "mean_difference": 0.045, "mean_absolute_difference_as_percent_of_the_mean_size": 4.0, "mean_absolute_difference_in_changes_between_members_as_percent_of_their_mean_size": 2.0}, "PBE0-D3(BJ) against r²SCAN+rVV10": {"on_each_member's_sign": {"agree": 2, "disagree": 0}, "on_each_pair's_order": {"agree": 1, "disagree": 0}, "mean_difference": 0.195, "mean_absolute_difference_as_percent_of_the_mean_size": 17.2, "mean_absolute_difference_in_changes_between_members_as_percent_of_their_mean_size": 6.1}}}, {"quantity": "a typical barrier, in eV", "methods_and_checks": ["Plane-wave PAW DFT in VASP 6.6.1, at Γ, in periodic amorphous cells with no surface, which a learned potential quenched or annealed and DFT relaxed. The learned potential PET-MAD searched the bonds, and r²SCAN+rVV10 repeated a few. The other methods are single points at its structures. A molecule H–Y splits across a bond M–X, to give M–Y and X–H. It reacts, with no second one to help it, and energies have no zero-point term. A top is a path's highest saddle, and its barrier counts from the lowest minimum found before it, inside the film. A lowest value is among the few bonds that DFT repeated, and a typical one is a mean over about three near the potential's median. Energies over the free gas include the strain of making room in a cell of fixed volume, which a surface would spare, and which can outweigh the bonds' own energies in a dense film or for a large molecule. At a metal, Y usually ends among several cations, of which M is only one and needn't be the nearest, so a film's different bonds can give much the same products. In a silicate X may have no second Si, so that the reaction there cuts no bridge between two Si. These reactions missed our thin check against measurements: the lowest energies of reaction were about 1.1 eV (530%) too low, the measured ones lay between our lowest and typical ones, and one of three orders was wrong. In small molecules all four functionals put such tops about 0.2 eV (15%) under CCSD(T)'s, so their agreement doesn't bound the error. A typical value is also unsure by about 0.2 eV (11 to 27%), from the choice of bonds. In films with a metal, a harder search moved values by up to 0.4 eV (about half their size), and a large molecule's typical ones by far more."], "members": [{"member": "Si–CH₃", "note": "It's over 3 bonds.", "r²SCAN+rVV10": 1.85, "r²SCAN": 1.87, "rev-vdW-DF2": 1.83, "PBE0-D3(BJ)": 1.97}, {"member": "Si–O", "note": "It's over 3 bonds.", "r²SCAN+rVV10": 1.31, "r²SCAN": 1.33, "rev-vdW-DF2": 1.26, "PBE0-D3(BJ)": 1.4}], "agreement": {"margin": 0.1, "all methods": {"on_each_member's_sign": {"agree": 2, "disagree": 0}, "on_each_pair's_order": {"agree": 1, "disagree": 0}}, "r²SCAN against r²SCAN+rVV10": {"on_each_member's_sign": {"agree": 2, "disagree": 0}, "on_each_pair's_order": {"agree": 1, "disagree": 0}, "mean_difference": 0.02, "mean_absolute_difference_as_percent_of_the_mean_size": 1.3, "mean_absolute_difference_in_changes_between_members_as_percent_of_their_mean_size": 0.0}, "rev-vdW-DF2 against r²SCAN+rVV10": {"on_each_member's_sign": {"agree": 2, "disagree": 0}, "on_each_pair's_order": {"agree": 1, "disagree": 0}, "mean_difference": -0.035, "mean_absolute_difference_as_percent_of_the_mean_size": 2.2, "mean_absolute_difference_in_changes_between_members_as_percent_of_their_mean_size": 5.6}, "PBE0-D3(BJ) against r²SCAN+rVV10": {"on_each_member's_sign": {"agree": 2, "disagree": 0}, "on_each_pair's_order": {"agree": 1, "disagree": 0}, "mean_difference": 0.105, "mean_absolute_difference_as_percent_of_the_mean_size": 6.6, "mean_absolute_difference_in_changes_between_members_as_percent_of_their_mean_size": 5.6}}}, {"quantity": "a typical energy of reaction, in eV", "methods_and_checks": ["Plane-wave PAW DFT in VASP 6.6.1, at Γ, in periodic amorphous cells with no surface, which a learned potential quenched or annealed and DFT relaxed. The learned potential PET-MAD searched the bonds, and r²SCAN+rVV10 repeated a few. The other methods are single points at its structures. A molecule H–Y splits across a bond M–X, to give M–Y and X–H. It reacts, with no second one to help it, and energies have no zero-point term. A top is a path's highest saddle, and its barrier counts from the lowest minimum found before it, inside the film. A lowest value is among the few bonds that DFT repeated, and a typical one is a mean over about three near the potential's median. Energies over the free gas include the strain of making room in a cell of fixed volume, which a surface would spare, and which can outweigh the bonds' own energies in a dense film or for a large molecule. At a metal, Y usually ends among several cations, of which M is only one and needn't be the nearest, so a film's different bonds can give much the same products. In a silicate X may have no second Si, so that the reaction there cuts no bridge between two Si. These reactions missed our thin check against measurements: the lowest energies of reaction were about 1.1 eV (530%) too low, the measured ones lay between our lowest and typical ones, and one of three orders was wrong. In small molecules all four functionals put such tops about 0.2 eV (15%) under CCSD(T)'s, so their agreement doesn't bound the error. A typical value is also unsure by about 0.2 eV (11 to 27%), from the choice of bonds. In films with a metal, a harder search moved values by up to 0.4 eV (about half their size), and a large molecule's typical ones by far more."], "members": [{"member": "Si–CH₃", "note": "It's over 3 bonds.", "r²SCAN+rVV10": -1.55, "r²SCAN": -1.67, "rev-vdW-DF2": -1.4, "PBE0-D3(BJ)": -1.4}, {"member": "Si–O", "note": "It's over 3 bonds.", "r²SCAN+rVV10": -0.39, "r²SCAN": -0.26, "rev-vdW-DF2": -0.28, "PBE0-D3(BJ)": -0.26}], "agreement": {"margin": 0.1, "all methods": {"on_each_member's_sign": {"agree": 2, "disagree": 0}, "on_each_pair's_order": {"agree": 1, "disagree": 0}}, "r²SCAN against r²SCAN+rVV10": {"on_each_member's_sign": {"agree": 2, "disagree": 0}, "on_each_pair's_order": {"agree": 1, "disagree": 0}, "mean_difference": 0.005, "mean_absolute_difference_as_percent_of_the_mean_size": 12.9, "mean_absolute_difference_in_changes_between_members_as_percent_of_their_mean_size": 21.6}, "rev-vdW-DF2 against r²SCAN+rVV10": {"on_each_member's_sign": {"agree": 2, "disagree": 0}, "on_each_pair's_order": {"agree": 1, "disagree": 0}, "mean_difference": 0.13, "mean_absolute_difference_as_percent_of_the_mean_size": 13.4, "mean_absolute_difference_in_changes_between_members_as_percent_of_their_mean_size": 3.4}, "PBE0-D3(BJ) against r²SCAN+rVV10": {"on_each_member's_sign": {"agree": 2, "disagree": 0}, "on_each_pair's_order": {"agree": 1, "disagree": 0}, "mean_difference": 0.14, "mean_absolute_difference_as_percent_of_the_mean_size": 14.4, "mean_absolute_difference_in_changes_between_members_as_percent_of_their_mean_size": 1.7}}}]}